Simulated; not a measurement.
{"formula": "NbVNiPt", "space_group": "Pmmm", "property": "plasma frequency and Fermi velocity", "method": {"name": "r²SCAN", "program": "The DFT code and BoltzTraP2 26.3.1", "known_error": "In our tests on 28 metals, its plasma frequencies missed the measured ones by 13% in the median and were mostly too high, most of all in the magnets Fe and FeSn, at 1.7 and 2.6 times the measured."}, "notes": ["BoltzTraP2 interpolated the bands from 581 irreducible k-points. The sums over the Fermi surface are at 300 K, without spin–orbit coupling. The plasma frequency is Drude's, unscreened. All electrons are taken to have one mean free path λ, which isn't calculated. Correlations that make electrons heavier are left out."], "structure": {"cell": {"a": 3.682, "b": 3.846, "c": 3.954}, "sites": [["Nb", "1a", 0, 0, 0], ["V", "1f", 0.5, 0.5, 0], ["Ni", "1d", 0.5, 0, 0.5], ["Pt", "1g", 0, 0.5, 0.5]], "relaxed_in": "r²SCAN", "starting_structure": "a calculated one from the Alexandria database"}, "values": {"plasma_frequency_eV": 5.77, "rms_fermi_velocity_1e5_m_per_s": 5.1, "resistivity_times_mean_free_path_1e-16_ohm_m2": 8.19, "lowest_plasma_frequency_eV": 5.69, "highest_plasma_frequency_eV": 5.89, "resistivity_times_mean_free_path_along_best_axis_1e-16_ohm_m2": 7.67, "resistivity_times_mean_free_path_along_worst_axis_1e-16_ohm_m2": 8.71}, "ground_state": {"method": "r²SCAN", "program": "dft", "energy_above_hull_meV_per_atom": 73, "magnetic_order": "none"}, "notes_on_the_results": {"notes": ["The plasma frequency is 5.89 eV along b, 5.71 along a and 5.69 along c, with a root mean square of 5.77. On their own k-mesh, these sums have 0.68 states per eV and atom at the Fermi level.", "The resistivity times λ is 7.67 × 10⁻¹⁶ Ω m² along b, 8.27 along a and 8.71 along c, with a harmonic mean of 8.19."]}, "run_times": {"this_property": ["r²SCAN single point with band energies, 3 runs (4 atoms, 784 k-points): from 11 s (bands at 225 k-points) to 17 s (bands at 320 k-points) on 4 vCPUs (Intel Xeon), summing to 44 s.", "BoltzTraP2, band interpolation and Boltzmann transport, 2 runs (4 atoms, 6 bands): 9 s (225 irreducible k-points) and 11 s (581 irreducible k-points) on 4 vCPUs (AMD EPYC).", "Together these used 4.3 vCPU-minutes."]}}